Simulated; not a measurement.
{"formula": "PbYPuO6", "space_group": "P-31c", "property": "electric field gradients and quadrupole couplings", "method": {"name": "r²SCAN+U (U = 1 eV on Pu)", "program": "dft", "known_error": "In our tests on 74 crystals, none a known magnet or with a U, 83 quadrupole couplings lay typically 10% from the measured ones, but small ones can be far off, and in four salts with nearly degenerate d orbitals Fe's Mössbauer splittings were mostly 1.6 to 3 times too large."}, "notes": ["The gradients are for atoms at rest. Vzz is the tensor's principal value of largest size. A coupling is the size of eQVzz/h, for the isotope's tabulated quadrupole moment Q (Stone, IAEA, INDC(NDS)-0833, 2021).", "Spin–orbit coupling is left out, which can move the gradients at and beside Pb and Pu. In our tests it moved some heavy elements' by next to nothing, and Bi's in Bi₂Se₃ by over half.", "We haven't compared a gradient at Pb with measurement, so the known error doesn't cover it.", "The gradients are those of the magnetic state, whose order, uneven filling of the orbitals or slight distortion can give a site a gradient or an asymmetry that the structure's symmetry forbids. Where it makes a site's atoms differ, the largest is given. An NQR line leaves out the hyperfine field of that order, which would split it.", "The remaining notes are on the crystal's structure and ground state.", "With spin–orbit coupling a gap in r²SCAN+U is usually too narrow, so it needn't be nearer the real one than the gap without.", "r²SCAN+U can choose the wrong magnetic order, or give one to a crystal that really has none."], "caution": "The crystal's structure or ground state is in some doubt; see the notes after the results.", "structure": {"cell": {"a": 5.793, "c": 9.945}, "sites": [["Pb", "2b", 0, 0, 0], ["Y", "2c", "1/3", "2/3", 0.25], ["Pu", "2d", "2/3", "1/3", 0.25], ["O", "12i", 0.0335, 0.3836, 0.6416]], "relaxed_in": "r²SCAN+U (U = 1 eV on Pu)", "starting_structure": "a calculated one from the Alexandria database"}, "values": {"sites": {"Pb": {"Vzz_1e21_V_per_m2": 0.48, "asymmetry": 0.11}, "Y": {"Vzz_1e21_V_per_m2": 8.31, "asymmetry": 0.0}, "Pu": {"Vzz_1e21_V_per_m2": null}, "O": {"Vzz_1e21_V_per_m2": 5.13, "asymmetry": 0.29, "Vzz_axis": "towards a neighbouring Pu", "isotope": "17O", "quadrupole_coupling_size_MHz": 3.17, "highest_NQR_line_MHz": 0.937}}}, "ground_state": {"method": "r²SCAN+U", "program": "dft", "energy_above_hull_meV_per_atom": 199, "magnetic_order": "antiferromagnetic"}, "notes_on_the_results": {"notes": ["In 10²¹ V/m², Vzz comes out as +21.3 (asymmetry 0.00) at Pu. That isn't given as a value, since the f shell may be partly filled, and this calculation can't be relied on for which of its orbitals are filled.", "By Löwdin's projections, O's p orbital along the axis of Vzz holds 1.48 electrons, and the two across it 1.63 each on average. These counts move charge from anions to cations, so they compare only between sites with like neighbours, and to about 0.03 electron. In our tests an imbalance of under 0.2 electron followed the gradient poorly.", "The remaining notes are on the crystal's structure and ground state.", "The ground state's moments on plutonium are the spins alone, without the orbital moments that spin–orbit coupling brings. The real moments on plutonium, and their order, may be quite different, or they may vanish.", "The electrons with a U may settle in several states, and this is the lowest that a search found in this cell.", "The ground state's band edges weren't searched for again with spin–orbit coupling, so its gap with that may be too wide."]}, "run_times": {"this_property": ["r²SCAN+U single point with electric field gradients (36 atoms, 96 k-points, spin-polarised): 4.0 min on 16 vCPUs (Intel Xeon).", "r²SCAN+U single point (36 atoms, 96 k-points, spin-polarised): 4.5 min on 16 vCPUs (Intel Xeon).", "Together these used 2.3 vCPU-hours."]}}